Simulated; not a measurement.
{"material": "amorphous SiO₂/largely crystalline HfO₂ with an oxide layer of 50% B and 50% Lu", "family": "dipole layers between amorphous silica and largely crystalline hafnia", "design": {"dopant": "B", "codopant": "Lu", "share": 50}, "added_cations_1e14_per_cm2": {"B": 3.63, "Lu": 3.63}, "method": "Learned potentials made this structure. NEP89 quenched the two films, and PET-MAD relaxed them, and then, with every mass set to 25 u, melted the middle of the stack at 5000 K, held it at 3200 K for 4.5 ps, cooled it to 1400 K in 9 ps and then to 100 K, and relaxed it. r²SCAN at 500 eV (PAW, Γ point, dipole correction) then relaxed it for up to 12 steps, towards 0.12 eV/Å. Atoms tagged 0 stayed where the potentials put them, and those tagged 2 moved as one body. The undoped stacks' and crystalline oxides' values were calculated beforehand in the DFT code, with the same PAW files. A threshold shift is the vacuum step of a blank, which is the same stack with a layer of HfO₂, less this stack's.", "check_against_measurements": "This method missed its check: for six elements, differences between mean shifts were 0.32 V off, where 0.25 was allowed and predicting no change gives 0.44. That supports a large change's direction, and not its size. The other quantities are unchecked. No measured shift was compared for B. No measured shift was compared for Lu.", "limits": "There is no silicon channel, gate metal or fixed charge, and the layer was put at the interface by hand. The potentials have no explicit long-range electrostatics. PET-MAD's energies favour large dipoles more than r²SCAN's do, so it probably exaggerates differences between layers. The slab's free faces can set its gap. The melt's height is fixed by an assumed volume for each oxide, which the added thickness mostly repeats.", "note": "This is one small glass. Its step scatters from glass to glass by 0.6 to 1.2 V, depending on the layer, so only the mean of many is a prediction. A state's shares are as the DFT code divides it among the atoms, and another division would give other shares.", "zero_of_the_shifts": "The blank only adds HfO₂ to HfO₂, which should shift nothing, yet its vacuum step lies 0.26 ± 0.05 V from that of the stack with no layer, for an unknown cause. So the zero of these shifts is unsure by about that much, and those from the blank were mostly more negative than the measured ones. This layer's mean shift is negative from the blank and positive from the stack with no layer, so the calculation doesn't show which way it moves a threshold.", "threshold_shift_of_all_cells_V": {"mean": -0.141, "standard_error": 0.079, "cells": 125, "mean_from_the_stack_with_no_layer": 0.133}, "r2SCAN": {"vacuum_step_hafnia_less_silica_eV": -2.666, "slab_gap_eV": 3.156, "highest_filled_state_shares": {"O": 0.92, "Si": 0.02, "Hf": 0.0, "Lu": 0.06, "B": 0.0}, "lowest_empty_state_shares": {"O": 0.4, "Si": 0.0, "Hf": 0.6, "Lu": 0.0, "B": 0.0}, "threshold_shift_V": 1.87, "largest_force_left_eV_per_angstrom": 0.195, "dopants": {"B": {"effective_coordination_number": 2.94, "oxygen_bond_angstrom": 1.374, "share_of_its_oxygens_on_Si": 0.27, "share_of_its_oxygens_on_Hf": 0.55}, "Lu": {"effective_coordination_number": 4.02, "oxygen_bond_angstrom": 2.128, "share_of_its_oxygens_on_Si": 0.75, "share_of_its_oxygens_on_Hf": 0.19}}, "Si_O_Si_bridges": 39, "oxygens_on_one_Si": 18, "O_O_bonds": 0}, "structure_from_the_learned_potentials": {"cell_angstrom": [10.5, 10.5, 29.0], "elements": "O Si O O Si O O O Si O O O Si Si O O Si O O Si Si Si O O O O O O O Si Si O O Si O Si Si O Si O O O O O O O Si O O Si O Si O Si O Si O O O Si O O O Si O O Si Si O O O O O O Hf O O Hf O Hf O Hf O O Hf O O O O O O Hf O O Hf Hf O O Hf O Hf O O O O O O Hf Hf Hf O Hf O Hf Hf O Hf O O O O Hf O O O Hf Hf O O Hf O O O Hf O O Hf O O O Hf O O O O Lu O O O O O B O O Lu O B O B Lu B O Lu O", "tags": "11101001111001111000000001101101110011010000100011111010011010010000101122212222121121212211212111112211211111222112112211221221122212111222122111111111111111111111", "positions_angstrom": [[0.952, 7.136, 13.461], [9.879, 9.864, 12.074], [5.988, 6.164, 9.242], [5.727, 4.44, 7.46], [1.334, 6.89, 15.028], [9.86, 3.636, 6.061], [4.069, 10.345, 7.799], [7.439, 8.012, 10.558], [1.674, 7.856, 12.176], [6.846, 3.776, 9.762], [5.926, 6.473, 12.072], [3.89, 1.062, 5.457], [5.192, 7.603, 6.245], [7.172, 2.167, 9.893], [0.972, 4.633, 9.976], [3.211, 5.84, 9.325], [1.6, 6.016, 9.476], [2.062, 2.992, 5.809], [9.553, 6.292, 6.219], [6.739, 4.906, 8.618], [4.602, 10.347, 6.254], [10.162, 10.208, 6.686], [0.714, 2.523, 7.997], [4.682, 3.587, 5.372], [3.867, 2.398, 7.715], [8.802, 9.199, 13.045], [3.227, 8.103, 12.632], [0.279, 1.008, 5.889], [8.707, 1.98, 9.21], [8.499, 8.693, 9.535], [3.622, 2.554, 6.096], [1.451, 7.103, 10.737], [3.624, 0.205, 12.987], [5.987, 7.842, 11.225], [6.201, 0.14, 6.422], [4.479, 6.776, 9.088], [2.895, 4.608, 16.026], [0.975, 9.333, 12.054], [4.22, 1.172, 8.741], [3.281, 1.028, 10.003], [7.399, 4.626, 5.484], [4.439, 8.884, 5.547], [8.222, 4.952, 7.932], [5.248, 6.187, 5.45], [5.848, 1.417, 9.211], [1.017, 6.368, 7.926], [5.783, 4.693, 5.868], [9.318, 7.638, 8.554], [1.623, 2.094, 18.091], [0.747, 3.53, 11.164], [10.471, 6.673, 15.98], [4.253, 9.278, 13.137], [10.157, 0.888, 12.52], [8.778, 4.847, 6.385], [5.731, 9.058, 12.357], [7.301, 9.563, 6.924], [8.658, 9.953, 6.145], [1.999, 3.131, 12.064], [1.92, 5.358, 15.021], [10.303, 7.266, 7.31], [7.336, 1.824, 11.47], [10.142, 0.188, 8.241], [4.367, 7.405, 7.615], [8.913, 2.09, 15.848], [7.586, 9.566, 8.527], [0.325, 8.695, 6.656], [10.347, 1.604, 9.008], [0.586, 2.57, 6.381], [8.993, 3.5, 15.015], [6.732, 8.081, 6.522], [9.449, 9.576, 10.511], [4.691, 7.932, 10.233], [8.703, 9.289, 21.613], [5.204, 6.566, 21.812], [1.705, 8.041, 23.198], [5.269, 5.223, 18.445], [3.446, 1.645, 23.622], [10.451, 0.204, 22.092], [5.197, 4.037, 21.616], [10.451, 5.453, 22.099], [8.68, 2.411, 17.501], [5.206, 8.04, 23.203], [2.383, 7.998, 15.603], [9.889, 3.853, 11.929], [6.952, 0.202, 22.099], [3.524, 7.836, 19.822], [6.95, 1.642, 23.627], [6.848, 2.703, 19.523], [10.454, 9.336, 23.565], [1.702, 6.566, 21.81], [10.445, 10.411, 19.812], [8.534, 3.701, 19.36], [1.701, 1.317, 21.806], [10.296, 1.273, 16.065], [8.698, 2.789, 23.203], [1.711, 8.856, 19.546], [4.907, 10.268, 17.913], [6.605, 5.901, 16.207], [5.205, 9.106, 19.506], [3.417, 2.536, 19.857], [1.698, 2.788, 23.199], [6.957, 9.336, 23.575], [2.294, 4.68, 17.579], [7.887, 1.263, 14.851], [3.454, 6.896, 23.622], [7.665, 5.946, 13.622], [5.346, 5.719, 14.186], [5.121, 3.58, 19.558], [10.317, 1.185, 18.087], [3.34, 1.043, 18.408], [10.45, 1.642, 23.623], [3.452, 5.453, 22.097], [8.703, 6.567, 21.811], [3.782, 9.265, 16.393], [1.663, 3.672, 19.481], [8.701, 1.319, 21.81], [10.342, 6.534, 18.196], [0.136, 5.174, 19.68], [3.456, 9.339, 23.574], [10.455, 6.894, 23.626], [4.808, 7.824, 17.611], [8.566, 9.15, 19.572], [5.209, 9.287, 21.617], [5.202, 1.315, 21.813], [7.259, 5.273, 19.961], [8.705, 8.04, 23.2], [6.951, 5.452, 22.1], [10.262, 2.657, 19.587], [1.706, 7.234, 18.166], [3.451, 0.203, 22.096], [6.942, 4.085, 23.577], [1.708, 9.288, 21.612], [7.82, 8.846, 15.799], [5.198, 2.79, 23.202], [6.953, 10.33, 19.996], [10.293, 7.904, 19.649], [3.536, 6.357, 18.38], [8.692, 4.039, 21.619], [6.956, 6.892, 23.628], [1.698, 4.037, 21.616], [6.936, 6.322, 18.258], [10.444, 4.085, 23.573], [3.447, 4.088, 23.574], [3.419, 10.35, 20.043], [3.527, 0.89, 16.153], [2.206, 1.09, 11.748], [8.674, 5.193, 17.796], [8.886, 10.019, 17.689], [3.262, 5.104, 19.974], [8.589, 7.738, 17.724], [4.2, 5.608, 16.222], [5.419, 5.748, 15.53], [0.576, 1.977, 10.384], [6.855, 7.88, 19.52], [7.208, 9.861, 14.124], [4.495, 2.569, 17.499], [3.876, 2.206, 16.297], [2.127, 9.883, 17.85], [6.381, 6.038, 13.28], [8.769, 2.417, 12.845], [8.449, 8.934, 16.937], [3.357, 3.172, 15.473], [8.648, 5.534, 15.355], [4.878, 9.167, 14.693]]}, "structure_after_r2SCAN": {"cell_angstrom": [10.5, 10.5, 29.0], "elements": "O Si O O Si O O O Si O O O Si Si O O Si O O Si Si Si O O O O O O O Si Si O O Si O Si Si O Si O O O O O O O Si O O Si O Si O Si O Si O O O Si O O O Si O O Si Si O O O O O O Hf O O Hf O Hf O Hf O O Hf O O O O O O Hf O O Hf Hf O O Hf O Hf O O O O O O Hf Hf Hf O Hf O Hf Hf O Hf O O O O Hf O O O Hf Hf O O Hf O O O Hf O O Hf O O O Hf O O O O Lu O O O O O B O O Lu O B O B Lu B O Lu O", "tags": "11101001111001111000000001101101110011010000100011111010011010010000101122212222121121212211212111112211211111222112112211221221122212111222122111111111111111111111", "positions_angstrom": [[0.824, 6.781, 13.246], [9.855, 9.773, 12.069], [5.997, 6.17, 9.253], [5.727, 4.44, 7.46], [1.155, 6.269, 14.749], [9.86, 3.636, 6.061], [4.069, 10.345, 7.799], [7.485, 7.928, 10.528], [1.573, 7.689, 12.099], [6.835, 3.768, 9.755], [6.119, 6.228, 11.982], [3.89, 1.062, 5.457], [5.192, 7.603, 6.245], [7.156, 2.149, 9.823], [1.034, 4.562, 9.969], [3.225, 5.817, 9.316], [1.606, 5.956, 9.426], [2.062, 2.992, 5.809], [9.553, 6.292, 6.219], [6.739, 4.906, 8.618], [4.602, 10.347, 6.254], [10.162, 10.208, 6.686], [0.714, 2.523, 7.997], [4.682, 3.587, 5.372], [3.867, 2.398, 7.715], [8.822, 8.971, 12.982], [3.134, 7.845, 12.555], [0.279, 1.008, 5.889], [8.714, 2.003, 9.184], [8.505, 8.681, 9.516], [3.622, 2.554, 6.096], [1.366, 7.083, 10.612], [3.666, -0.053, 12.884], [6.055, 7.616, 11.16], [6.201, 0.14, 6.422], [4.479, 6.776, 9.088], [2.636, 3.924, 15.66], [0.937, 9.201, 12.118], [4.22, 1.172, 8.741], [3.298, 1.007, 10.014], [7.399, 4.626, 5.484], [4.439, 8.884, 5.547], [8.222, 4.952, 7.932], [5.248, 6.187, 5.45], [5.846, 1.42, 9.13], [1.017, 6.368, 7.926], [5.783, 4.693, 5.868], [9.318, 7.638, 8.554], [1.425, 1.38, 17.811], [0.81, 3.464, 11.159], [10.298, 6.035, 15.693], [4.205, 8.985, 13.013], [10.05, 0.798, 12.524], [8.778, 4.847, 6.385], [5.73, 8.773, 12.332], [7.301, 9.563, 6.924], [8.658, 9.953, 6.145], [2.066, 3.05, 12.05], [1.71, 4.728, 14.642], [10.303, 7.266, 7.31], [7.271, 1.728, 11.373], [10.142, 0.188, 8.241], [4.367, 7.405, 7.615], [8.822, 1.492, 15.654], [7.586, 9.566, 8.527], [0.325, 8.695, 6.656], [10.347, 1.604, 9.008], [0.586, 2.57, 6.381], [9.05, 2.968, 14.982], [6.732, 8.081, 6.522], [9.453, 9.554, 10.496], [4.697, 7.861, 10.278], [8.467, 8.431, 21.314], [4.967, 5.708, 21.514], [1.468, 7.182, 22.899], [5.021, 4.459, 18.108], [3.209, 0.786, 23.323], [10.214, -0.654, 21.793], [4.96, 3.178, 21.317], [10.214, 4.594, 21.8], [8.562, 1.67, 17.308], [4.969, 7.181, 22.904], [2.239, 7.268, 15.425], [9.965, 3.796, 11.943], [6.715, -0.656, 21.8], [3.296, 7.037, 19.523], [6.713, 0.784, 23.328], [6.632, 1.875, 19.203], [10.217, 8.477, 23.266], [1.465, 5.707, 21.511], [10.217, 9.579, 19.557], [8.339, 2.867, 19.069], [1.464, 0.458, 21.507], [10.124, 0.543, 15.823], [8.461, 1.93, 22.904], [1.471, 8.071, 19.251], [4.686, 9.544, 17.673], [6.365, 5.215, 15.887], [4.976, 8.297, 19.202], [3.228, 1.763, 19.596], [1.462, 1.93, 22.9], [6.72, 8.477, 23.276], [2.021, 3.992, 17.212], [7.658, 0.858, 14.727], [3.217, 6.038, 23.323], [7.438, 4.695, 13.298], [5.153, 5.167, 13.835], [4.94, 2.812, 19.226], [10.178, 0.37, 17.824], [3.123, 0.302, 18.158], [10.214, 0.783, 23.324], [3.215, 4.594, 21.798], [8.466, 5.708, 21.512], [3.576, 8.571, 16.149], [1.447, 2.893, 19.198], [8.464, 0.461, 21.511], [10.135, 5.736, 17.909], [-0.104, 4.356, 19.392], [3.219, 8.48, 23.275], [10.218, 6.035, 23.328], [4.585, 7.084, 17.339], [8.336, 8.331, 19.262], [4.972, 8.428, 21.318], [4.965, 0.457, 21.514], [6.953, 4.394, 19.664], [8.468, 7.181, 22.901], [6.714, 4.593, 21.802], [10.073, 1.82, 19.368], [1.467, 6.492, 17.899], [3.214, -0.656, 21.797], [6.705, 3.226, 23.278], [1.471, 8.429, 21.314], [7.72, 8.062, 15.444], [4.961, 1.932, 22.903], [6.73, 9.497, 19.7], [10.032, 7.073, 19.366], [3.298, 5.594, 18.056], [8.456, 3.18, 21.32], [6.719, 6.034, 23.329], [1.462, 3.179, 21.317], [6.705, 5.506, 17.964], [10.207, 3.226, 23.274], [3.21, 3.229, 23.275], [3.178, 9.538, 19.754], [3.234, 0.182, 15.932], [2.222, 0.992, 11.745], [8.438, 4.412, 17.522], [8.731, 9.194, 17.39], [3.024, 4.32, 19.654], [8.367, 6.917, 17.385], [3.983, 4.869, 15.864], [5.189, 5.079, 15.177], [0.584, 1.918, 10.396], [6.636, 7.055, 19.216], [7.15, 9.459, 13.995], [4.253, 1.86, 17.218], [3.592, 1.5, 16.037], [1.815, 9.2, 17.607], [6.276, 5.34, 12.998], [8.659, 2.426, 12.717], [8.295, 8.123, 16.614], [3.068, 2.448, 15.189], [8.433, 4.953, 15.114], [4.738, 8.701, 14.568]]}, "run_times": ["melt and quench of 2 cells with the learned potential PET-MAD, 64 runs (164 atoms): 3,859 to 5,714 s each on 4 vCPUs (AMD EPYC, Intel Xeon).", "r²SCAN relaxation, 127 runs (164 atoms): 118 to 786 s each on 16 vCPUs (AMD EPYC, Intel Xeon).", "HSE06 single point, 4 runs (164 atoms): 453 to 815 s each on 16 vCPUs (AMD EPYC, Intel Xeon)."]}